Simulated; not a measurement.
{"formula": "Ca2Pt2Si", "space_group": "Fdd2", "property": "band gap", "method": {"name": "HSE06, without phonons or spin–orbit coupling", "program": "dft", "known_error": "In our tests HSE06 closed several narrow gaps, of up to 0.3 eV, and an optical one of 0.75 eV. A zero can also be false where the real crystal has a lower symmetry."}, "caution": "The crystal's structure or ground state is in some doubt; see the notes after the results.", "structure": {"cell": {"a": 9.749, "b": 15.252, "c": 5.632}, "sites": [["Ca", "16b", 0.0826, 0.2036, 0], ["Pt", "16b", 0.0928, 0.1283, 0.4974], ["Si", "8a", 0, 0, 0.2968]], "relaxed_in": "r²SCAN", "starting_structure": "a calculated one, made by putting other elements into a structure from the Materials Project or the Crystallography Open Database and relaxing it with the learned potential PET-OMat"}, "values": {"band_gap_eV": 0.0, "band_gap_with_spin_orbit_eV": null}, "ground_state": {"method": "r²SCAN", "program": "dft", "energy_above_hull_meV_per_atom": 0, "band_gap_eV": 0.0, "band_gap_with_spin_orbit_eV": 0.0, "magnetic_order": "none"}, "notes_on_the_results": {"notes": ["HSE06 with spin–orbit coupling wasn't run, since so plain a metal would have no gap with it either.", "The remaining notes are on the crystal's structure and ground state.", "Learned potentials relaxed some other structures of this formula and put them higher, and DFT didn't calculate them, so one may still be lower."]}, "run_times": {"this_property": ["HSE06 single point with band energies (10 atoms, 75 k-points, bands at 12 k-points): 1.7 min on 16 vCPUs (AMD EPYC)."]}}